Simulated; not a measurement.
{"formula": "MnCoGa2", "space_group": "I4/mmm", "property": "relaxed structure and formation energy", "method": {"name": "r²SCAN", "program": "dft", "known_error": "On magnetic metals in our tests, it missed measured formation enthalpies by 0.08 eV per atom and volumes by 2% on average. Its competing phases and elements may have used any of our builds. Put on one zero, their energies agreed within 0.13 meV per atom in nine of ten, but about one magnetic run in fifty ended in another state."}, "notes": ["The hull is built from a list of measured and predicted phases of these elements, in the same method. Most of those were relaxed by a learned potential and then loosely by DFT, which in a few left the potential's cell as it was.", "In our tests the cohesive energies of 22 transition metals missed by 0.4 eV per atom on average, and a compound carries its elements' errors in proportion.", "The states at the Fermi level are averaged over about 0.1 eV.", "The formation energy is relative to antiferromagnetic δ-Mn (lower in r²SCAN than its usual form), ferromagnetic fcc Co (lower in r²SCAN than its usual form) and α-Ga.", "r²SCAN puts the magnetic metals Cr, Fe and Co too low in energy beside many of their compounds, so one that has been made can seem unstable, most of all where that element is among its competing phases. In our tests, the formation energies of CoSb, Co₂P, Zr₂Co, HfCo₂, FeGe, FeSi and Cr₃Si lay about 0.1 to 0.2 eV per atom above measured ones, but those of Pt's alloys with Cr or Fe (CrPt₃, FePt, FePt₃ and Fe₃Pt) lay about as far below.", "r²SCAN can give a metal moments that are too large, or that the real one lacks, and can choose the wrong order."], "values": {"formation_energy_eV_per_atom": -0.183, "energy_above_hull_meV_per_atom": 50, "cohesive_energy_eV_per_atom": 3.59, "band_gap_eV": 0.0, "states_at_fermi_level_per_eV_per_atom": 0.28, "unenhanced_sommerfeld_coefficient_mJ_per_K2_per_mol_of_atoms": 0.66, "density_g_per_cm3": 8.04, "volume_Å3_per_atom": 13.07, "magnetic_order": "antiferromagnetic", "kind_of_order_is_decided_in_this_method": true, "net_moment_μB_per_formula_unit": 0.0, "dimensions_of_bonding": 3, "is_polar": false, "nearest_neighbours_Å": {"Co–Ga": 2.62, "Mn–Ga": 2.62}, "neighbours": {"Mn": "8 Ga at 2.62 Å and 4 Co at 2.69 Å [cuboctahedron]", "Co": "8 Ga at 2.62 Å and 4 Mn at 2.69 Å [cuboctahedron]", "Ga": "4 Mn at 2.62 Å, 4 Co at 2.62 Å and 4 Ga at 2.69 Å [cuboctahedron]"}, "shortest_distances_of_other_pairs_Å": {"Mn–Mn": 3.8, "Co–Co": 3.8}, "lowest_mixture_of_other_formulas": [{"formula": "CoGa2", "space_group": "P4/mmm", "share_of_atoms": 0.5, "formation_energy_eV_per_atom": -0.204, "structure_is_by_analogy": true}, {"formula": "Mn2CoGa", "space_group": "Cmcm", "share_of_atoms": 0.333, "formation_energy_eV_per_atom": -0.277, "structure_is_from": "our own calculations"}, {"formula": "MnGa", "space_group": "P4/mmm", "share_of_atoms": 0.167, "formation_energy_eV_per_atom": -0.236, "structure_is_from": "the Materials Project"}], "energy_above_that_mixture_meV_per_atom": 50}, "measured": ["Measured on CoMnGa2 (Fm-3m): saturation moment per atom 0.335 μB (5 K, magnetometry).", "Measured on MnGa2Co (Fm-3m): volume 12.47 Å³/atom (diffraction)."], "structure": {"cell": {"a": 3.804, "c": 7.228}, "sites": [["Mn", "2a", 0, 0, 0], ["Co", "2b", 0, 0, 0.5], ["Ga", "4d", 0, 0.5, 0.25]], "relaxed_in": "r²SCAN", "before_relaxation": {"source": "a calculated one from the Alexandria database", "space_group": "Fmmm", "cell": {"a": 5.442, "b": 6.045, "c": 6.251}, "sites": [["Mn", "4a", 0, 0, 0], ["Co", "4b", 0, 0, 0.5], ["Ga", "8f", 0.25, 0.25, 0.25]]}}, "notes_on_the_results": {"notes": ["DFT reaches this structure both by itself and after a learned potential has taken the relaxation's first steps. No distortion of lower symmetry was looked for, except any that an order of spins or orbitals brings, so the crystal may be unstable against one.", "The crystal's relaxation began in space group Fmmm with 4 atoms in the primitive cell, and ended within 0.03 Å of the higher symmetry of space group I4/mmm.", "Another structure of this formula, one from Alexandria in space group P4/mmm, lies 2 meV per atom below the crystal, which counts as a tie, and its volume is about 2% smaller.", "Another structure of this formula, one from the Materials Project in space group Fm-3m, lies 55 meV per atom above the crystal.", "Its electrons could fill whole bands, but these overlap the next by at least 1.34 eV."]}, "run_times": {"relaxation_and_ground_state": ["The learned potential PET-OMat, first guess at the structure, which DFT may not use (4 atoms): 9 s on 4 vCPUs (AMD EPYC).", "r²SCAN single point, 16 runs (spin-polarised): from 8 s (4 atoms, 6×6×6 k-mesh) to 23 s (8 atoms, 500 k-points, light settings) on 4 vCPUs (AMD EPYC), summing to 3.5 min.", "r²SCAN single point, 3 runs (spin-polarised, light settings): from 14 s (16 atoms, 216 k-points) to 17 s (8 atoms, 500 k-points) on 16 vCPUs (AMD EPYC), summing to 47 s.", "r²SCAN relaxation, 6 runs (spin-polarised): from 8 s (8 atoms, 392 k-points, 4 steps) to 20 s (4 atoms, 3,888 k-points, 7 steps) on 16 vCPUs (AMD EPYC), summing to 72 s.", "r²SCAN relaxation, 2 runs (4 atoms, spin-polarised): 11 s (245 k-points, 5 steps) and 24 s (288 k-points, 11 steps) on 4 vCPUs (AMD EPYC).", "r²SCAN single point with band energies (8 atoms, 810 k-points, bands at 205 k-points, spin-polarised): 12 s on 16 vCPUs (AMD EPYC).", "Together these used 52 vCPU-minutes."]}}